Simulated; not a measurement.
{"series": "Responses to fields and strains: GaN with 4 Ca on cation sites and 2 X on cation sites, in a cell of 48 formula units, stress-free", "what_changes": "the element X", "about": "These values are gathered from the members' own records, and the series may have further members that aren't given here. A pair of members is compared in the methods that have both. The methods disagree on it if two put it in opposite orders, each by more than any stated margin, and it's otherwise too close to tell if one is within that margin. Signs are counted likewise. A percentage is null where the mean size is within the margin. Agreement between methods doesn't show that they're right.", "quantities": [{"quantity": "the wurtzite phase's static permittivity along c", "methods_and_checks": ["DFT, for one domain at 0 K, from structures that the learned potential PET-MAD proposed. Each functional has its own relaxations. Against measurements, the static permittivity of stress-free cells in r²SCAN+rVV10 had errors of +0 to +1% (2 values) in GaN."], "members": [{"member": "Nb", "r²SCAN+rVV10": 11.61, "r²SCAN": 11.7, "PBEsol": 12.34, "LDA": 11.87, "HSE06": 11.3}, {"member": "Ta", "r²SCAN+rVV10": 11.36, "r²SCAN": 11.45, "PBEsol": 12.08, "LDA": 11.62, "HSE06": 11.07}], "agreement": {"margin": 0.05, "all methods": {"on_each_member's_sign": {"agree": 2, "disagree": 0}, "on_each_pair's_order": {"agree": 1, "disagree": 0}}, "r²SCAN against r²SCAN+rVV10": {"on_each_member's_sign": {"agree": 2, "disagree": 0}, "on_each_pair's_order": {"agree": 1, "disagree": 0}, "mean_difference": 0.09, "mean_absolute_difference_as_percent_of_the_mean_size": 0.8, "mean_absolute_difference_in_changes_between_members_as_percent_of_their_mean_size": 0.0}, "PBEsol against r²SCAN+rVV10": {"on_each_member's_sign": {"agree": 2, "disagree": 0}, "on_each_pair's_order": {"agree": 1, "disagree": 0}, "mean_difference": 0.725, "mean_absolute_difference_as_percent_of_the_mean_size": 6.3, "mean_absolute_difference_in_changes_between_members_as_percent_of_their_mean_size": 4.0}, "LDA against r²SCAN+rVV10": {"on_each_member's_sign": {"agree": 2, "disagree": 0}, "on_each_pair's_order": {"agree": 1, "disagree": 0}, "mean_difference": 0.26, "mean_absolute_difference_as_percent_of_the_mean_size": 2.3, "mean_absolute_difference_in_changes_between_members_as_percent_of_their_mean_size": 0.0}, "HSE06 against r²SCAN+rVV10": {"on_each_member's_sign": {"agree": 2, "disagree": 0}, "on_each_pair's_order": {"agree": 1, "disagree": 0}, "mean_difference": -0.3, "mean_absolute_difference_as_percent_of_the_mean_size": 2.6, "mean_absolute_difference_in_changes_between_members_as_percent_of_their_mean_size": 8.0}}}, {"quantity": "the wurtzite phase's e33, in C/m²", "methods_and_checks": ["DFT, for one domain at 0 K, from structures that the learned potential PET-MAD proposed. Each functional has its own relaxations. This quantity wasn't checked against measurements in GaN."], "members": [{"member": "Nb", "r²SCAN+rVV10": 1.01, "r²SCAN": 0.94, "PBEsol": 0.97, "LDA": 1.05, "HSE06": 0.96}, {"member": "Ta", "r²SCAN+rVV10": 1.01, "r²SCAN": 0.93, "PBEsol": 0.97, "LDA": 1.04, "HSE06": 0.96}], "agreement": {"margin": 0.015, "all methods": {"on_each_member's_sign": {"agree": 2, "disagree": 0}, "on_each_pair's_order": {"agree": 0, "disagree": 0, "too_close_to_tell": 1}}, "r²SCAN against r²SCAN+rVV10": {"on_each_member's_sign": {"agree": 2, "disagree": 0}, "on_each_pair's_order": {"agree": 0, "disagree": 0, "too_close_to_tell": 1}, "mean_difference": -0.075, "mean_absolute_difference_as_percent_of_the_mean_size": 7.4, "mean_absolute_difference_in_changes_between_members_as_percent_of_their_mean_size": null}, "PBEsol against r²SCAN+rVV10": {"on_each_member's_sign": {"agree": 2, "disagree": 0}, "on_each_pair's_order": {"agree": 0, "disagree": 0, "too_close_to_tell": 1}, "mean_difference": -0.04, "mean_absolute_difference_as_percent_of_the_mean_size": 4.0, "mean_absolute_difference_in_changes_between_members_as_percent_of_their_mean_size": null}, "LDA against r²SCAN+rVV10": {"on_each_member's_sign": {"agree": 2, "disagree": 0}, "on_each_pair's_order": {"agree": 0, "disagree": 0, "too_close_to_tell": 1}, "mean_difference": 0.035, "mean_absolute_difference_as_percent_of_the_mean_size": 3.5, "mean_absolute_difference_in_changes_between_members_as_percent_of_their_mean_size": null}, "HSE06 against r²SCAN+rVV10": {"on_each_member's_sign": {"agree": 2, "disagree": 0}, "on_each_pair's_order": {"agree": 0, "disagree": 0, "too_close_to_tell": 1}, "mean_difference": -0.05, "mean_absolute_difference_as_percent_of_the_mean_size": 5.0, "mean_absolute_difference_in_changes_between_members_as_percent_of_their_mean_size": null}}}, {"quantity": "the wurtzite phase's d33 with its plane clamped, in pm/V", "methods_and_checks": ["DFT, for one domain at 0 K, from structures that the learned potential PET-MAD proposed. Each functional has its own relaxations. This quantity wasn't checked against measurements in GaN."], "members": [{"member": "Nb", "r²SCAN+rVV10": 3.25, "r²SCAN": 3.04, "PBEsol": 3.3, "LDA": 3.36, "HSE06": 3.07}, {"member": "Ta", "r²SCAN+rVV10": 3.21, "r²SCAN": 3.01, "PBEsol": 3.27, "LDA": 3.31, "HSE06": 3.07}], "agreement": {"margin": 0.05, "all methods": {"on_each_member's_sign": {"agree": 2, "disagree": 0}, "on_each_pair's_order": {"agree": 0, "disagree": 0, "too_close_to_tell": 1}}, "r²SCAN against r²SCAN+rVV10": {"on_each_member's_sign": {"agree": 2, "disagree": 0}, "on_each_pair's_order": {"agree": 0, "disagree": 0, "too_close_to_tell": 1}, "mean_difference": -0.205, "mean_absolute_difference_as_percent_of_the_mean_size": 6.3, "mean_absolute_difference_in_changes_between_members_as_percent_of_their_mean_size": null}, "PBEsol against r²SCAN+rVV10": {"on_each_member's_sign": {"agree": 2, "disagree": 0}, "on_each_pair's_order": {"agree": 0, "disagree": 0, "too_close_to_tell": 1}, "mean_difference": 0.055, "mean_absolute_difference_as_percent_of_the_mean_size": 1.7, "mean_absolute_difference_in_changes_between_members_as_percent_of_their_mean_size": null}, "LDA against r²SCAN+rVV10": {"on_each_member's_sign": {"agree": 2, "disagree": 0}, "on_each_pair's_order": {"agree": 0, "disagree": 0, "too_close_to_tell": 1}, "mean_difference": 0.105, "mean_absolute_difference_as_percent_of_the_mean_size": 3.3, "mean_absolute_difference_in_changes_between_members_as_percent_of_their_mean_size": null}, "HSE06 against r²SCAN+rVV10": {"on_each_member's_sign": {"agree": 2, "disagree": 0}, "on_each_pair's_order": {"agree": 0, "disagree": 0, "too_close_to_tell": 1}, "mean_difference": -0.16, "mean_absolute_difference_as_percent_of_the_mean_size": 5.0, "mean_absolute_difference_in_changes_between_members_as_percent_of_their_mean_size": null}}}, {"quantity": "the wurtzite phase's thickness coupling kt², in %", "methods_and_checks": ["DFT, for one domain at 0 K, from structures that the learned potential PET-MAD proposed. Each functional has its own relaxations. This quantity wasn't checked against measurements in GaN."], "members": [{"member": "Nb", "r²SCAN+rVV10": 3.1, "r²SCAN": 2.7, "PBEsol": 2.9, "LDA": 3.3, "HSE06": 2.9}, {"member": "Ta", "r²SCAN+rVV10": 3.1, "r²SCAN": 2.7, "PBEsol": 2.9, "LDA": 3.2, "HSE06": 2.9}], "agreement": {"margin": 0.15, "all methods": {"on_each_member's_sign": {"agree": 2, "disagree": 0}, "on_each_pair's_order": {"agree": 0, "disagree": 0, "too_close_to_tell": 1}}, "r²SCAN against r²SCAN+rVV10": {"on_each_member's_sign": {"agree": 2, "disagree": 0}, "on_each_pair's_order": {"agree": 0, "disagree": 0, "too_close_to_tell": 1}, "mean_difference": -0.4, "mean_absolute_difference_as_percent_of_the_mean_size": 12.9, "mean_absolute_difference_in_changes_between_members_as_percent_of_their_mean_size": null}, "PBEsol against r²SCAN+rVV10": {"on_each_member's_sign": {"agree": 2, "disagree": 0}, "on_each_pair's_order": {"agree": 0, "disagree": 0, "too_close_to_tell": 1}, "mean_difference": -0.2, "mean_absolute_difference_as_percent_of_the_mean_size": 6.5, "mean_absolute_difference_in_changes_between_members_as_percent_of_their_mean_size": null}, "LDA against r²SCAN+rVV10": {"on_each_member's_sign": {"agree": 2, "disagree": 0}, "on_each_pair's_order": {"agree": 0, "disagree": 0, "too_close_to_tell": 1}, "mean_difference": 0.15, "mean_absolute_difference_as_percent_of_the_mean_size": 4.8, "mean_absolute_difference_in_changes_between_members_as_percent_of_their_mean_size": null}, "HSE06 against r²SCAN+rVV10": {"on_each_member's_sign": {"agree": 2, "disagree": 0}, "on_each_pair's_order": {"agree": 0, "disagree": 0, "too_close_to_tell": 1}, "mean_difference": -0.2, "mean_absolute_difference_as_percent_of_the_mean_size": 6.5, "mean_absolute_difference_in_changes_between_members_as_percent_of_their_mean_size": null}}}, {"quantity": "the wurtzite phase's C33, in GPa", "methods_and_checks": ["DFT, for one domain at 0 K, from structures that the learned potential PET-MAD proposed. Each functional has its own relaxations. Against measurements, the stiffness of stress-free cells in r²SCAN+rVV10 had errors of −2 to +5% (5 values) in GaN."], "members": [{"member": "Nb", "r²SCAN+rVV10": 311.0, "r²SCAN": 309.0, "PBEsol": 295.0, "LDA": 314.0, "HSE06": 313.0}, {"member": "Ta", "r²SCAN+rVV10": 313.0, "r²SCAN": 310.0, "PBEsol": 296.0, "LDA": 315.0, "HSE06": 314.0}], "agreement": {"margin": 1.5, "all methods": {"on_each_member's_sign": {"agree": 2, "disagree": 0}, "on_each_pair's_order": {"agree": 0, "disagree": 0, "too_close_to_tell": 1}}, "r²SCAN against r²SCAN+rVV10": {"on_each_member's_sign": {"agree": 2, "disagree": 0}, "on_each_pair's_order": {"agree": 0, "disagree": 0, "too_close_to_tell": 1}, "mean_difference": -2.5, "mean_absolute_difference_as_percent_of_the_mean_size": 0.8, "mean_absolute_difference_in_changes_between_members_as_percent_of_their_mean_size": 50.0}, "PBEsol against r²SCAN+rVV10": {"on_each_member's_sign": {"agree": 2, "disagree": 0}, "on_each_pair's_order": {"agree": 0, "disagree": 0, "too_close_to_tell": 1}, "mean_difference": -16.5, "mean_absolute_difference_as_percent_of_the_mean_size": 5.3, "mean_absolute_difference_in_changes_between_members_as_percent_of_their_mean_size": 50.0}, "LDA against r²SCAN+rVV10": {"on_each_member's_sign": {"agree": 2, "disagree": 0}, "on_each_pair's_order": {"agree": 0, "disagree": 0, "too_close_to_tell": 1}, "mean_difference": 2.5, "mean_absolute_difference_as_percent_of_the_mean_size": 0.8, "mean_absolute_difference_in_changes_between_members_as_percent_of_their_mean_size": 50.0}, "HSE06 against r²SCAN+rVV10": {"on_each_member's_sign": {"agree": 2, "disagree": 0}, "on_each_pair's_order": {"agree": 0, "disagree": 0, "too_close_to_tell": 1}, "mean_difference": 1.5, "mean_absolute_difference_as_percent_of_the_mean_size": 0.5, "mean_absolute_difference_in_changes_between_members_as_percent_of_their_mean_size": 50.0}}}]}